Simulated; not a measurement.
{"formula": "MnCo5Ga4", "space_group": "P4/mmm", "property": "magnetic ground state among collinear orders", "method": {"name": "r²SCAN", "program": "dft", "known_error": "On metals of V to Ni other than oxides and halides in our tests, it told rightly whether a magnet has a net moment or is an antiferromagnet in 82 of 96, made strong magnets' net moments 14% too large on average, and gave moments to 13 of 22 that have no magnetic order. Its competing phases and elements may have used one too. Put on one zero, their energies agreed within 0.13 meV per atom in nine of ten, but about one magnetic run in fifty ended in another state."}, "notes": ["The moments are spins alone, and a site's is that within a sphere whose radius is about 0.4 of its atom's shortest bond.", "A label such as Co1 counts that element's sites, in the structure's order.", "The polarisation is averaged over about 0.1 eV.", "Moments that are too large can reverse the polarisation's sign, as they do in iron.", "r²SCAN puts the magnetic metals Cr, Fe and Co too low in energy beside many of their compounds, so one that has been made can seem unstable, most of all where that element is among its competing phases.", "In our tests r²SCAN made most magnetic metals' net moments too large, a few by over half. A weak moment can be several times too large, and even a large one may not be real."], "caution": "Some of these results are doubtful; see the notes after them.", "values": {"magnetic_order": "ferrimagnetic", "kind_of_order_is_decided_in_this_method": true, "net_moment_μB_per_formula_unit": 4.8, "magnetisation_T": 0.48, "site_moments_μB": {"Mn": 3.3, "Co1": 0.64, "Co2": 1.2, "Co3": -0.68}, "spin_polarisation_at_fermi_level_percent": 11, "list_of_orders": [{"order": "parallel spins on Mn and Co2 with Co3 opposed", "energy_meV_per_magnetic_atom": 0}, {"order": "spins opposed in none of the Co2–Mn pairs at 2.49 Å, none of the Co2–Co2 pairs at 2.85 Å and all at 11.18 Å", "energy_meV_per_magnetic_atom": 4.9}, {"order": "parallel spins on Mn and Co2 with Co1 and Co3 opposed", "energy_meV_per_magnetic_atom": 10.8}]}, "structure": {"cell": {"a": 2.887, "c": 14.03}, "sites": [["Mn", "1a", 0, 0, 0], ["Co", "1d", 0.5, 0.5, 0.5], ["Co", "2h", 0.5, 0.5, 0.1017], ["Co", "2h", 0.5, 0.5, 0.3012], ["Ga", "2g", 0, 0, 0.1981], ["Ga", "2g", 0, 0, 0.4]], "relaxed_in": "r²SCAN", "starting_structure": "a calculated one from the Alexandria database"}, "ground_state": {"method": "r²SCAN", "program": "dft", "energy_above_hull_meV_per_atom": 12}, "notes_on_the_results": {"notes": ["By their coarse meshes of k-points, the list's energies can be several meV off.", "Spins are parallel out to 2.49 Å, and opposed in all of the Co1–Co3 pairs at 2.79 Å and in all of the Co2–Co3 pairs at 2.80 Å.", "This is the lowest state found from 24 collinear starts. The list's distances and energies, per Mn or Co atom, are from rougher runs with fewer k-points, on the structure relaxed from parallel spins. With the full k-points, and relaxed only where that promised a gain, the best other state whose large spins aren't parallel lies 5.9 meV per Mn or Co atom higher. The list leaves out further states, from +16.3 up."]}}